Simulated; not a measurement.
{"material": "I4/mmm Y₂BiO₂(101) on Pm-3m YB₆(110)", "family": "joints between two conductors", "design": {"substrate": "YB6", "film": "Y2BiO2", "fit": 1}, "method": "One abrupt interface between two stoichiometric slabs in vacuum, at 0 K, with the film strained to the substrate. Indices are on the axes of each space group's standard setting. Each crystal was relaxed beforehand in r²SCAN+rVV10 in VASP. The learned potential PET-MAD ranked its faces and endings, and with D3 chose the arrangement, and but for magnetic metals and some other magnets set the film's thinning and inner displacements and each slab's far face, which DFT holds as they are. r²SCAN+rVV10 in our DFT code (PAW, 480 eV, dipole correction) relaxed up to 6 Å on each side of the interface, and the same atoms of each slab alone, for up to three pairs of endings. The values are those of the pair with the highest work of separation less the cost of its two cuts, which is the potential's less what the bare slabs gain in DFT.", "check_against_measurements": {"summary": "The works were compared with published values for 30 pairs. The 6 pairs of solid elements, whose values rest on estimated surface energies, were 0.27 J/m² off (root mean square), but the 24 of a metal on a carbide, nitride or boride, mostly measured as liquid drops and then raised by 28% (the median by which the solid metals' calculated surface energies exceed their liquids' measured surface tensions), were 1.3 J/m² too high on average, and their differences hardly beat predicting none (1.15 against 1.26 J/m²). The work functions of 41 faces, nearly all of elements, were 0.31 eV off, and 0.11 eV too low on average. Works between other compounds, and the distance, are unchecked. About a fifth of the library was added after this comparison: most of its magnets, ordered alloys and semimetals, every crystal of over 24 atoms, and those with Pr, Nd or a noble gas.", "properties": {"work of separation": {"bar": "missed, with an error in a change of 1.18 J/m², against a bar of 0.45 and 1.44 for predicting no change", "least_change_taken_as_resolved": "1.45 J/m²"}, "contact potential": {"bar": "missed, with an error in a change of 0.41 eV, against a bar of 0.30 and 0.82 for predicting no change", "least_change_taken_as_resolved": "0.45 eV"}}}, "warnings": ["Nothing tests how far the two crystals would react in time, or whether this interface could be grown. Other faces, endings or oxygen contents can give very different values."], "substrate": {"formula": "YB6", "space_group": "Pm-3m", "lattice_lengths_A": [4.086, 4.086, 4.086], "face": "(110)", "cells_in_the_ending": 1, "outer_planes_before_relaxing": "B₂, B₂ at 1.1 Å, YB₂ at 2.0 Å, B₂ at 2.9 Å", "on_the_relaxed_bare_face": "each element's outermost atom lies at a depth of 0.0 Å for B and 1.6 Å for Y", "bare_work_function_eV": 5.53}, "film": {"formula": "Y2BiO2", "space_group": "I4/mmm", "lattice_lengths_A": [3.855, 3.855, 13.401], "face": "(101)", "cells_in_the_ending": 1, "outer_planes_before_relaxing": "O, Y at 0.3 Å, Y at 1.5 Å, O at 1.9 Å", "on_the_relaxed_bare_face": "each element's outermost atom lies at a depth of 0.0 Å for O, 0.4 Å for Y and 2.2 Å for Bi", "note": "The lattice lengths are the unstrained crystal's, and the bare levels the strained film's.", "bare_work_function_eV": 2.45}, "fit": "5 cells of Y₂BiO₂(101) on 6 of YB₆(110), with [15-1] along [2-21], in 141.7 Å² and 268 atoms; the film is strained by +3.8% and +1.5% in the plane and −3.0% along its normal", "values": {"work_of_separation_J_per_m2": 1.59, "shortest_distance_across_A": 1.42, "contact_potential_eV": -3.08}, "standard_errors": {}, "definitions": {"work_of_separation_J_per_m2": "The energy to part the interface into two relaxed slabs, with the film still strained.", "shortest_distance_across_A": "The shortest distance between an atom of the substrate and one of the film.", "contact_potential_eV": "The film's work function less the substrate's, on the bare faces that join."}, "search": ["the learned potential PET-MAD, with D3's dispersion, relaxed 96 placings of 6 pairs of endings, and has a work of separation of 1.56 J/m² for this one", "YB₆ ends, before relaxing and in one cell of its face, in B₂, B₂ at 1.1 Å, YB₂ at 2.0 Å, B₂ at 2.9 Å", "Y₂BiO₂ ends, before relaxing and in one cell of its face, in O, Y at 0.3 Å, Y at 1.5 Å, O at 1.9 Å"], "other_endings": ["in the same DFT with Y₂BiO₂ ending in Y, O at 0.3 Å, Bi at 1.2 Å, O at 2.2 Å, which ranks 0.17 J/m² behind: contact potential −2.87 eV and work of separation 1.51 J/m², with a bare work function of 2.66 eV for Y₂BiO₂ and O–B nearest across (its joined cell's furthest atom, of Bi, moved 0.82 Å)", "in the same DFT with Y₂BiO₂ ending in Bi, O at 0.9 Å, Y at 1.2 Å, Y at 2.5 Å, which ranks 0.20 J/m² behind: contact potential −1.47 eV and work of separation 1.41 J/m², with a bare work function of 4.06 eV for Y₂BiO₂ and O–B nearest across (its joined cell's furthest atom, of Bi, moved 1.55 Å; less sure, for a rearranged joined cell)"], "bonding": "shortest distance across 1.42 Å (O–B, the film's atom first); contacts within 1.17 times their covalent radii and 0.7 Å of both atoms' shortest: O–B 2.8 per nm² at 1.42–1.45 Å, Y–B 7.8 per nm² at 2.49–3.11 Å", "structure": {"cell_A": [[4.086, 11.557, 0.0], [-12.258, 0.0, 0.0], [0.0, 0.0, 38.4]], "symbols": "Y B B B B B B Y B B B B B B Y B B B B B B Y B B B B B B Y B B B B B B Y B B B B B B Y B B B B B B Y B B B B B B Y B B B B B B Y B B B B B B Y B B B B B B Y B B B B B B Y B B B B B B Y B B B B B B Y B B B B B B Y B B B B B B Y B B B B B B Y B B B B B B Y B B B B B B Y B B B B B B Y B B B B B B Y B B B B B B Y B B B B B B Y B B B B B B Bi O Y Y O Bi O Y Y O Bi O Y Y O Bi O Y Y O Bi O Y Y O Bi O Y Y O Bi O Y Y O Bi O Y Y O Bi O Y Y O Bi O Y Y O Bi O Y Y O Bi O Y Y O Bi O Y Y O Bi O Y Y O Bi O Y Y O Bi O Y Y O Bi O Y Y O Bi O Y Y O Bi O Y Y O Bi O Y Y O", "substrate_atoms": 168, "positions_from_the_learned_potential_A": [[-8.19, 0.01, 7.18], [-4.86, 2.89, 6.93], [-7.42, 2.88, 6.92], [-6.14, 1.97, 7.46], [-6.14, 3.8, 7.47], [-6.14, 0.89, 8.73], [-6.14, 4.89, 8.73], [-8.14, 2.88, 9.56], [-0.82, 11.56, 9.64], [-3.28, 11.56, 9.64], [-6.13, 4.9, 10.47], [-6.13, 0.88, 10.47], [-6.13, 3.76, 11.62], [-6.13, 2.02, 11.62], [-8.15, 0.0, 12.67], [-4.89, 2.88, 12.48], [-7.34, 2.88, 12.5], [-6.1, 1.99, 13.39], [-6.11, 3.75, 13.37], [-6.1, 0.82, 14.57], [-6.1, 4.91, 14.5], [-8.02, 2.85, 15.43], [-0.81, 11.49, 15.52], [-3.29, 11.51, 15.4], [-6.08, 4.97, 16.3], [-6.18, 0.79, 16.37], [-6.04, 3.65, 17.21], [-6.11, 2.16, 17.24], [-8.19, 5.79, 7.18], [-4.86, 8.66, 6.93], [-7.42, 8.66, 6.92], [-6.14, 7.75, 7.46], [-6.14, 9.58, 7.47], [-6.14, 6.67, 8.73], [-6.14, 10.66, 8.73], [-8.14, 8.66, 9.56], [-4.91, 5.78, 9.64], [-7.36, 5.78, 9.64], [-6.13, 10.68, 10.47], [-6.13, 6.65, 10.47], [-6.13, 9.54, 11.62], [-6.13, 7.8, 11.62], [-8.14, 5.77, 12.63], [-4.9, 8.67, 12.48], [-7.37, 8.68, 12.48], [-6.15, 7.8, 13.34], [-6.14, 9.55, 13.34], [-6.14, 6.65, 14.47], [-6.13, 10.72, 14.46], [-8.3, 8.74, 15.36], [-4.89, 5.83, 15.35], [-7.34, 5.76, 15.36], [-6.19, 10.69, 16.24], [-6.14, 6.69, 16.18], [-6.38, 9.34, 17.04], [-6.41, 7.8, 17.37], [-4.1, 0.01, 7.18], [-0.77, 2.89, 6.93], [-3.33, 2.88, 6.92], [-2.05, 1.97, 7.46], [-2.05, 3.8, 7.47], [-2.05, 0.89, 8.73], [-2.05, 4.89, 8.73], [-4.06, 2.88, 9.56], [3.26, 11.56, 9.64], [0.81, 11.56, 9.64], [-2.05, 4.9, 10.47], [-2.05, 0.88, 10.47], [-2.04, 3.76, 11.62], [-2.04, 2.02, 11.62], [-4.09, 0.0, 12.72], [-0.81, 2.89, 12.47], [-3.27, 2.89, 12.47], [-2.05, 2.03, 13.35], [-2.05, 3.76, 13.33], [-2.07, 0.91, 14.53], [-2.05, 4.92, 14.45], [-4.14, 3.0, 15.34], [-0.79, 0.03, 15.33], [-3.25, 0.07, 15.5], [-2.08, 4.92, 16.21], [-1.9, 0.97, 16.26], [-1.96, 3.62, 17.11], [-1.37, 2.18, 17.35], [-4.1, 5.79, 7.18], [-0.77, 8.66, 6.93], [-3.33, 8.66, 6.92], [-2.05, 7.75, 7.46], [-2.05, 9.58, 7.47], [-2.05, 6.67, 8.73], [-2.05, 10.66, 8.73], [-4.06, 8.66, 9.56], [-0.82, 5.78, 9.64], [-3.28, 5.78, 9.64], [-2.05, 10.68, 10.47], [-2.05, 6.65, 10.47], [-2.04, 9.54, 11.62], [-2.04, 7.8, 11.62], [-4.06, 5.81, 12.59], [-0.82, 8.67, 12.47], [-3.27, 8.67, 12.49], [-2.03, 7.8, 13.33], [-2.03, 9.53, 13.37], [-2.02, 6.64, 14.44], [-2.02, 10.63, 14.58], [-4.18, 8.64, 15.31], [-0.81, 5.75, 15.32], [-3.26, 5.82, 15.32], [-2.14, 10.6, 16.36], [-1.99, 6.66, 16.2], [-2.63, 9.36, 17.51], [-2.17, 7.94, 17.09], [-0.01, 0.01, 7.18], [-8.94, 2.89, 6.93], [0.75, 2.88, 6.92], [-10.23, 1.97, 7.46], [-10.23, 3.8, 7.47], [-10.22, 0.89, 8.73], [-10.22, 4.89, 8.73], [0.03, 2.88, 9.56], [-4.91, 11.56, 9.64], [-7.36, 11.56, 9.64], [-10.22, 4.9, 10.47], [-10.22, 0.88, 10.47], [-10.21, 3.76, 11.62], [-10.21, 2.02, 11.62], [-8.15, 11.54, 12.59], [-8.97, 2.89, 12.47], [0.82, 2.89, 12.47], [-10.18, 2.03, 13.34], [-10.19, 3.76, 13.32], [-10.18, 0.89, 14.47], [-10.19, 4.91, 14.46], [0.08, 2.87, 15.17], [-4.91, 11.54, 15.37], [-11.43, 0.05, 15.31], [-10.17, 4.83, 16.17], [-10.2, 0.91, 16.24], [-9.84, 3.77, 17.41], [-10.09, 2.25, 17.14], [-0.01, 5.79, 7.18], [-8.94, 8.66, 6.93], [0.75, 8.66, 6.92], [2.03, 7.75, 7.46], [2.03, 9.58, 7.47], [2.03, 6.67, 8.73], [2.03, 10.66, 8.73], [0.03, 8.66, 9.56], [-9.0, 5.78, 9.64], [0.81, 5.78, 9.64], [2.04, 10.68, 10.47], [2.04, 6.65, 10.47], [2.04, 9.54, 11.62], [2.04, 7.8, 11.62], [0.01, 5.78, 12.58], [-9.0, 8.68, 12.5], [0.81, 8.67, 12.48], [2.03, 7.8, 13.36], [2.01, 9.56, 13.37], [2.04, 6.63, 14.5], [2.02, 10.73, 14.53], [0.09, 8.6, 15.35], [-8.98, 5.78, 15.36], [0.82, 5.72, 15.35], [2.12, 10.79, 16.34], [2.01, 6.58, 16.28], [2.06, 9.42, 17.17], [1.95, 7.94, 17.18], [-0.53, 1.95, 31.48], [-2.57, 4.84, 31.32], [-0.42, 5.26, 31.06], [-9.99, 1.45, 29.77], [-6.95, 11.03, 29.43], [-1.01, 2.62, 28.51], [-9.69, 1.03, 27.59], [-0.93, 5.98, 27.29], [-10.63, 2.38, 26.1], [-11.68, 0.39, 25.81], [-1.6, 3.45, 24.9], [-10.31, 1.9, 23.98], [-7.27, 11.46, 23.69], [0.99, 3.25, 22.48], [-0.09, 1.27, 22.21], [-2.11, 4.6, 20.97], [-10.95, 2.68, 20.3], [-12.01, 0.67, 20.17], [0.27, 3.85, 18.79], [-0.73, 1.81, 18.58], [-9.52, 4.26, 31.48], [0.69, 7.15, 31.32], [-9.41, 7.57, 31.06], [-6.72, 3.76, 29.77], [-7.77, 1.79, 29.43], [-9.99, 4.93, 28.51], [-6.42, 3.34, 27.59], [2.34, 8.3, 27.29], [-7.37, 4.69, 26.1], [-8.41, 2.7, 25.81], [1.66, 5.76, 24.9], [-7.04, 4.22, 23.98], [-8.09, 2.22, 23.69], [-8.0, 5.57, 22.51], [-9.04, 3.6, 22.13], [0.55, 6.45, 20.95], [-7.71, 5.18, 20.28], [-8.7, 3.11, 20.04], [-8.78, 6.62, 18.95], [-9.72, 4.53, 18.64], [-6.25, 6.57, 31.48], [-8.3, 9.46, 31.32], [-6.14, 9.88, 31.06], [-3.45, 6.07, 29.77], [-4.5, 4.1, 29.43], [-6.73, 7.25, 28.51], [-3.15, 5.66, 27.59], [-6.65, 10.61, 27.29], [-4.1, 7.01, 26.1], [-5.14, 5.01, 25.81], [-7.32, 8.08, 24.9], [-3.77, 6.53, 23.98], [-4.82, 4.53, 23.69], [-4.73, 7.91, 22.57], [-5.77, 5.92, 22.14], [-8.24, 8.9, 21.23], [-4.45, 7.54, 20.33], [-5.53, 5.57, 20.01], [-5.49, 9.18, 19.36], [-6.59, 7.17, 18.68], [0.28, 11.19, 31.48], [-5.84, 2.53, 31.32], [-3.69, 2.95, 31.06], [3.09, 10.7, 29.77], [2.04, 8.72, 29.43], [-4.27, 0.31, 28.51], [3.39, 10.28, 27.59], [-4.2, 3.67, 27.29], [-1.65, 0.07, 26.1], [1.39, 9.63, 25.81], [-4.87, 1.14, 24.9], [2.77, 11.15, 23.98], [1.72, 9.15, 23.69], [-2.32, 0.94, 22.56], [0.73, 10.49, 22.19], [-5.38, 2.32, 21.29], [-1.99, 0.48, 20.42], [1.01, 10.12, 20.0], [-3.11, 1.88, 19.12], [-4.04, 0.04, 18.74], [-2.98, 8.88, 31.48], [-9.11, 0.22, 31.32], [-6.95, 0.63, 31.06], [-0.18, 8.38, 29.77], [-1.23, 6.41, 29.43], [-3.46, 9.56, 28.51], [0.12, 7.97, 27.59], [-7.47, 1.36, 27.29], [-0.83, 9.32, 26.1], [-1.88, 7.32, 25.81], [-4.06, 10.39, 24.9], [-0.5, 8.84, 23.98], [-1.55, 6.84, 23.69], [-1.47, 10.22, 22.56], [-2.54, 8.25, 22.2], [-4.66, 11.47, 21.35], [-1.21, 9.87, 20.36], [-2.28, 8.0, 20.01], [-2.05, 11.49, 19.06], [-3.4, 9.71, 18.68]], "relaxed_positions_A": [[-8.19, 0.01, 7.18], [-4.86, 2.89, 6.93], [-7.42, 2.88, 6.92], [-6.14, 1.97, 7.46], [-6.14, 3.8, 7.47], [-6.14, 0.89, 8.73], [-6.14, 4.89, 8.73], [-8.14, 2.88, 9.56], [-0.82, 11.56, 9.64], [-3.28, 11.56, 9.64], [-6.13, 4.9, 10.47], [-6.13, 0.88, 10.47], [-6.13, 3.76, 11.62], [-6.13, 2.02, 11.62], [-8.19, -0.01, 12.47], [-4.89, 2.88, 12.48], [-7.34, 2.87, 12.51], [-6.1, 1.99, 13.39], [-6.11, 3.74, 13.37], [-6.07, 0.82, 14.59], [-6.11, 4.91, 14.52], [-8.08, 2.81, 15.49], [-0.79, 11.5, 15.55], [-3.26, 11.54, 15.41], [-6.1, 4.97, 16.31], [-6.14, 0.82, 16.38], [-6.07, 3.66, 17.25], [-6.08, 2.17, 17.28], [-8.19, 5.79, 7.18], [-4.86, 8.66, 6.93], [-7.42, 8.66, 6.92], [-6.14, 7.75, 7.46], [-6.14, 9.58, 7.47], [-6.14, 6.67, 8.73], [-6.14, 10.66, 8.73], [-8.14, 8.66, 9.56], [-4.91, 5.78, 9.64], [-7.36, 5.78, 9.64], [-6.13, 10.68, 10.47], [-6.13, 6.65, 10.47], [-6.13, 9.54, 11.62], [-6.13, 7.8, 11.62], [-8.16, 5.78, 12.44], [-4.9, 8.66, 12.48], [-7.36, 8.68, 12.49], [-6.14, 7.8, 13.34], [-6.12, 9.54, 13.35], [-6.15, 6.64, 14.48], [-6.1, 10.72, 14.48], [-8.22, 8.8, 15.39], [-4.9, 5.82, 15.37], [-7.35, 5.77, 15.37], [-6.14, 10.67, 16.24], [-6.15, 6.69, 16.19], [-6.26, 9.27, 16.99], [-6.38, 7.76, 17.42], [-4.1, 0.01, 7.18], [-0.77, 2.89, 6.93], [-3.33, 2.88, 6.92], [-2.05, 1.97, 7.46], [-2.05, 3.8, 7.47], [-2.05, 0.89, 8.73], [-2.05, 4.89, 8.73], [-4.06, 2.88, 9.56], [3.26, 11.56, 9.64], [0.81, 11.56, 9.64], [-2.05, 4.9, 10.47], [-2.05, 0.88, 10.47], [-2.04, 3.76, 11.62], [-2.04, 2.02, 11.62], [-4.06, -0.01, 12.47], [-0.81, 2.88, 12.47], [-3.27, 2.89, 12.48], [-2.05, 2.02, 13.36], [-2.04, 3.75, 13.34], [-2.06, 0.9, 14.55], [-2.04, 4.91, 14.48], [-4.13, 3.03, 15.41], [-0.78, 0.0, 15.32], [-3.23, 0.05, 15.56], [-2.09, 4.88, 16.22], [-1.86, 0.95, 16.28], [-1.98, 3.59, 17.14], [-1.34, 2.15, 17.38], [-4.1, 5.79, 7.18], [-0.77, 8.66, 6.93], [-3.33, 8.66, 6.92], [-2.05, 7.75, 7.46], [-2.05, 9.58, 7.47], [-2.05, 6.67, 8.73], [-2.05, 10.66, 8.73], [-4.06, 8.66, 9.56], [-0.82, 5.78, 9.64], [-3.28, 5.78, 9.64], [-2.05, 10.68, 10.47], [-2.05, 6.65, 10.47], [-2.04, 9.54, 11.62], [-2.04, 7.8, 11.62], [-4.07, 5.79, 12.43], [-0.82, 8.67, 12.48], [-3.27, 8.67, 12.49], [-2.04, 7.8, 13.34], [-2.03, 9.53, 13.39], [-2.02, 6.64, 14.48], [-2.0, 10.63, 14.62], [-4.07, 8.58, 15.34], [-0.81, 5.73, 15.35], [-3.26, 5.81, 15.34], [-2.13, 10.62, 16.4], [-2.0, 6.67, 16.23], [-2.6, 9.39, 17.54], [-2.12, 7.95, 17.14], [-0.01, 0.01, 7.18], [-8.94, 2.89, 6.93], [0.75, 2.88, 6.92], [-10.23, 1.97, 7.46], [-10.23, 3.8, 7.47], [-10.22, 0.89, 8.73], [-10.22, 4.89, 8.73], [0.03, 2.88, 9.56], [-4.91, 11.56, 9.64], [-7.36, 11.56, 9.64], [-10.22, 4.9, 10.47], [-10.22, 0.88, 10.47], [-10.21, 3.76, 11.62], [-10.21, 2.02, 11.62], [-8.15, 11.56, 12.45], [-8.98, 2.89, 12.47], [0.82, 2.89, 12.48], [-10.19, 2.04, 13.35], [-10.19, 3.76, 13.33], [-10.17, 0.9, 14.51], [-10.19, 4.91, 14.48], [-0.0, 2.9, 15.19], [-4.89, 11.57, 15.38], [-11.41, 0.03, 15.32], [-10.16, 4.82, 16.18], [-10.21, 0.93, 16.26], [-9.87, 3.78, 17.47], [-10.14, 2.25, 17.2], [-0.01, 5.79, 7.18], [-8.94, 8.66, 6.93], [0.75, 8.66, 6.92], [2.03, 7.75, 7.46], [2.03, 9.58, 7.47], [2.03, 6.67, 8.73], [2.03, 10.66, 8.73], [0.03, 8.66, 9.56], [-9.0, 5.78, 9.64], [0.81, 5.78, 9.64], [2.04, 10.68, 10.47], [2.04, 6.65, 10.47], [2.04, 9.54, 11.62], [2.04, 7.8, 11.62], [-0.01, 5.77, 12.43], [-9.0, 8.68, 12.51], [0.81, 8.67, 12.48], [2.02, 7.81, 13.38], [2.01, 9.55, 13.38], [2.03, 6.63, 14.53], [2.01, 10.72, 14.56], [0.09, 8.56, 15.5], [-8.98, 5.78, 15.37], [0.82, 5.7, 15.39], [2.16, 10.78, 16.37], [2.02, 6.57, 16.31], [2.11, 9.4, 17.24], [2.01, 7.93, 17.19], [-0.55, 2.0, 31.56], [-2.59, 4.89, 31.41], [-0.43, 5.31, 31.14], [-10.0, 1.5, 29.86], [-6.97, 11.08, 29.52], [-1.02, 2.67, 28.6], [-9.7, 1.08, 27.68], [-0.95, 6.03, 27.38], [-10.65, 2.43, 26.19], [-11.7, 0.44, 25.9], [-1.62, 3.5, 24.98], [-10.33, 1.95, 24.06], [-7.29, 11.51, 23.77], [0.98, 3.28, 22.55], [-0.1, 1.32, 22.29], [-2.25, 4.59, 20.97], [-10.99, 2.75, 20.36], [-12.02, 0.72, 20.25], [0.23, 3.91, 18.85], [-0.73, 1.82, 18.62], [-9.54, 4.31, 31.56], [0.68, 7.2, 31.41], [-9.42, 7.62, 31.14], [-6.73, 3.81, 29.86], [-7.79, 1.84, 29.52], [-10.01, 4.98, 28.6], [-6.44, 3.39, 27.68], [2.32, 8.35, 27.38], [-7.38, 4.74, 26.19], [-8.43, 2.75, 25.9], [1.65, 5.82, 24.98], [-7.06, 4.27, 24.06], [-8.11, 2.27, 23.77], [-7.99, 5.61, 22.57], [-9.06, 3.65, 22.22], [0.52, 6.46, 21.01], [-7.73, 5.22, 20.34], [-8.76, 3.17, 20.12], [-8.79, 6.65, 19.01], [-9.75, 4.57, 18.67], [-6.27, 6.62, 31.56], [-8.31, 9.51, 31.41], [-6.16, 9.93, 31.14], [-3.47, 6.12, 29.86], [-4.52, 4.15, 29.52], [-6.74, 7.3, 28.6], [-3.17, 5.71, 27.68], [-6.67, 10.66, 27.38], [-4.11, 7.06, 26.19], [-5.16, 5.06, 25.9], [-7.34, 8.13, 24.98], [-3.79, 6.58, 24.06], [-4.84, 4.58, 23.77], [-4.72, 7.93, 22.62], [-5.78, 5.96, 22.22], [-8.19, 8.98, 21.26], [-4.46, 7.59, 20.38], [-5.55, 5.63, 20.09], [-5.49, 9.19, 19.37], [-6.6, 7.17, 18.72], [0.27, 11.24, 31.56], [-5.86, 2.58, 31.41], [-3.7, 3.0, 31.14], [3.07, 10.75, 29.86], [2.02, 8.77, 29.52], [-4.29, 0.36, 28.6], [3.37, 10.33, 27.68], [-4.22, 3.72, 27.38], [-1.66, 0.12, 26.19], [1.37, 9.68, 25.9], [-4.89, 1.19, 24.98], [2.75, 11.2, 24.06], [1.7, 9.2, 23.77], [-2.33, 0.94, 22.61], [0.72, 10.51, 22.26], [-5.36, 2.38, 21.33], [-1.99, 0.48, 20.48], [0.99, 10.14, 20.05], [-3.1, 1.87, 19.15], [-4.06, 0.06, 18.79], [-3.0, 8.93, 31.56], [-9.13, 0.27, 31.41], [-6.97, 0.68, 31.14], [-0.2, 8.44, 29.86], [-1.25, 6.46, 29.52], [-3.47, 9.61, 28.6], [0.1, 8.02, 27.68], [-7.49, 1.41, 27.38], [-0.85, 9.37, 26.19], [-1.89, 7.37, 25.9], [-4.07, 10.44, 24.98], [-0.52, 8.89, 24.06], [-1.57, 6.89, 23.77], [-1.48, 10.23, 22.6], [-2.54, 8.27, 22.25], [-4.69, 11.58, 21.29], [-1.22, 9.9, 20.42], [-2.28, 8.02, 20.05], [-2.07, 11.51, 19.1], [-3.36, 9.7, 18.73]], "largest_force_eV_per_A": 0.052}, "run_times": ["structure search with the learned potential PET-MAD and D3 (268 atoms): 1,543 s on 16 vCPUs (AMD EPYC).", "r²SCAN+rVV10 relaxation of a slab in our DFT code, 7 runs (100 to 268 atoms): 126 to 1,965 s each on 16 vCPUs (AMD EPYC, Intel Xeon).", "r²SCAN+rVV10 single point of a slab in our DFT code, 3 runs (268 atoms): 333 to 524 s each on 60 vCPUs (Intel Xeon).", "r²SCAN+rVV10 single point of a slab in our DFT code, 4 runs (100 to 168 atoms): 163 to 186 s each on 16 vCPUs (AMD EPYC)."]}